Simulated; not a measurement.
{"formula": "MoNi", "space_group": "Cmcm", "property": "relaxed structure and formation energy", "method": {"name": "r²SCAN", "program": "dft", "known_error": "On alloys and other crystals with few anions or none in our tests, it missed measured formation enthalpies by 0.05 eV per atom and volumes by 1.5% on average. Its competing phases and elements may have used any of our builds. Put on one zero, their energies agreed within 0.13 meV per atom in nine of ten, but about one magnetic run in fifty ended in another state."}, "notes": ["A learned potential took the relaxation's first steps, and DFT finished it. No distortion of lower symmetry was looked for, except any that an order of spins or orbitals brings, so the crystal may be unstable against one.", "The hull is built from a list of measured and predicted phases of these elements, in the same method. Most of those were relaxed by a learned potential and then loosely by DFT, which in a few left the potential's cell as it was.", "In our tests the cohesive energies of 22 transition metals missed by 0.4 eV per atom on average, and a compound carries its elements' errors in proportion.", "The states at the Fermi level are averaged over about 0.1 eV.", "The formation energy is relative to bcc Mo and ferromagnetic fcc Ni."], "values": {"formation_energy_eV_per_atom": 0.022, "energy_above_hull_meV_per_atom": 58, "cohesive_energy_eV_per_atom": 5.12, "band_gap_eV": 0.0, "states_at_fermi_level_per_eV_per_atom": 0.78, "unenhanced_sommerfeld_coefficient_mJ_per_K2_per_mol_of_atoms": 1.85, "density_g_per_cm3": 9.96, "volume_Å3_per_atom": 12.9, "magnetic_order": "none", "dimensions_of_bonding": 3, "is_polar": false, "nearest_neighbours_Å": {"Ni–Ni": 2.42, "Mo–Mo": 2.56}, "neighbours": {"Mo": "6 Mo (2 at 2.56 and 4 at 2.94 Å) and 7 Ni (4 at 2.60, 2 at 2.61 and 1 at 2.65 Å)", "Ni": "4 Ni (2 at 2.42 and 2 at 2.56 Å) and 7 Mo (4 at 2.60, 2 at 2.61 and 1 at 2.65 Å)"}, "lowest_mixture_of_other_formulas": [{"formula": "MoNi3", "space_group": "Pmmn", "share_of_atoms": 0.667, "formation_energy_eV_per_atom": -0.054, "structure_is_from": "the Materials Project"}, {"formula": "Mo", "share_of_atoms": 0.333}], "energy_above_that_mixture_meV_per_atom": 58}, "structure": {"cell": {"a": 2.56, "b": 9.863, "c": 4.087}, "sites": [["Mo", "4c", 0, 0.165, 0.25], ["Ni", "4c", 0, 0.4341, 0.25]], "relaxed_in": "r²SCAN", "before_relaxation": {"source": "a calculated one from the Alexandria database", "space_group": "Cmcm", "cell": {"a": 2.591, "b": 9.936, "c": 4.123}, "sites": [["Mo", "4c", 0, 0.1664, 0.25], ["Ni", "4c", 0, 0.4342, 0.25]]}}, "notes_on_the_results": {"notes": ["Another structure of this formula, one built by analogy with a form of MoCo, in space group R-3m, lies 14 meV per atom below the crystal. That structure has a formation energy of 0.007 eV per atom and 12.9 Å³ per atom, and is listed with 26 atoms in its primitive cell. On its own mesh of k-points, that structure's gap is zero in r²SCAN.", "No lower state came from starting with parallel or opposed spins."]}, "run_times": {"relaxation_and_ground_state": ["The learned potential PET-OMat, first guess at the structure, which DFT may not use (4 atoms): 8 s on 4 vCPUs (Intel Xeon).", "r²SCAN single point, 14 runs: from 7 s (4 atoms, 162 k-points, spin-polarised) to 26 s (8 atoms, 378 k-points, spin-polarised, light settings) on 4 vCPUs (Intel Xeon), summing to 3.0 min.", "r²SCAN single point, 2 runs (8 atoms, 400 k-points, spin-polarised, light settings): 8 to 12 s each on 16 vCPUs (Intel Xeon).", "r²SCAN relaxation (4 atoms, 756 k-points, 5 steps): 9 s on 4 vCPUs (Intel Xeon).", "r²SCAN relaxation (4 atoms, 3,888 k-points, 6 steps): 7 s on 16 vCPUs (AMD EPYC).", "r²SCAN single point with band energies (4 atoms, 800 k-points, bands at 652 k-points): 15 s on 4 vCPUs (Intel Xeon).", "Together these used 21 vCPU-minutes."]}}